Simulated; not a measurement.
{"what": "Modifying a surface, as before an etch: OH replaced by Br, on hydroxylated anatase TiO₂(001), with 4.7 terminal OH per nm²", "coverage": "4 exchanges in the cell, which is 3.1 per nm², or 4/9 for each (1×1) cell of the unreconstructed face", "series": "The coverage changes, through 1, 2, 4 and 6 in the cell.", "method": "Plane-wave PAW DFT in our DFT code, with a smooth cutoff centred on 570 eV, a Γ-centred 2×2 mesh, a dipole correction, and Gaussian smearing of 0.02 eV, extrapolated to zero. Slabs and gases were relaxed in r²SCAN+rVV10. RPBE, rev-vdW-DF2 and HSE06 are single points on the r²SCAN+rVV10 structures and lattice, and of those only rev-vdW-DF2 has dispersion. The cell keeps the untreated lattice, so a modified layer can be strained. Energies have no zero-point, thermal or spin–orbit terms, and none is a barrier. Each slab's energy had a search for lower electronic states, spin-polarised ones included (a lighter one in HSE06). Each gas is the lowest of a few shapes, in each functional's own lowest spin, which needn't be the measured ground state.", "starting_surface": "Ti₃₆H₁₂O₇₈, over 128.3 Å². The slab was cut from the bulk crystal, with 4 trilayers, of which the lowest 2 are held. Split water has opened every third row of its Ti–O–Ti bridges, at places that were sought with the learned potential PET-MAD and ranked in r²SCAN+rVV10. Its back has the same ending, which is held too. The spacing of the opened rows is this cell's, and the slab leaves out the real clean face's reconstruction. One OH in six gives no hydrogen bond.", "search": "Basin hopping with short anneals, on the learned potentials PET-MAD-XS and PET-MAD-S (1.6), which have no spin, tried 4,952 structures, with the added atoms on the surface, in its bonds and beneath it. The lowest structures with other added elements were also tried here, first on a learned potential. The surface's own atoms could move, but none was added or lost beyond the exchange, which fixes only the net composition. A structure didn't count if a molecule had come off (but for a hydride that hydrogen bonds hold), if two like added atoms had bonded, if one lay among the held atoms, or if it stood over 6 Å above the starting top. DFT calculated 16 of them and relaxed 14, with PET-MAD-S choosing the optimiser's steps. The lowest in this cell needn't be the real surface's form, nor one that it can reach.", "known_errors": "This surface's values haven't been checked against measurements. On elemental metals, r²SCAN+rVV10 overbound 14 measured adatoms by a mean 12% of their bonds (0.41 eV), and RPBE erred by 5%. Against nine measured enthalpies of reactions among main-group gases, the bare electronic energies were off by a mean 2% (0.16 eV) in r²SCAN+rVV10, 8% in RPBE, 5% in rev-vdW-DF2 and 2% in HSE06. Against four of tungsten's fluorides, which also lack spin–orbit coupling, r²SCAN+rVV10 overbound by a mean 7% (0.9 eV). Removal energies haven't been checked against measurements, and aren't etch rates. They can jump by several eV between coverages, with how well the hole heals. Of about 1,600 whose remaining atoms another calculation also reached, a fifth were over 10% lower with the rest in its lowest known form. RPBE's removal energies can be far below the others'. In one test each on Si, TiN and HfO₂, relaxing the slabs in RPBE at its own volume raised them by 1, 5 and 19% (up to 0.65 eV), which closed under a fifth of that difference. A second search, twice as hard and from another seed, ended over 0.05 eV a cell above or below the first in 3 of 78 plain overlayers, and in 33 of 76 rebuilt layers. Those 33 differed by a median 3% of the mean reaction energy (0.04 eV), and four by over 10%. On the same structures and one k-point, VASP differed from our DFT code by a mean 0.7% in both 173 reaction energies (0.01 eV) and 100 removal energies (0.03 eV).", "lowest_structure_in_r²SCAN+rVV10": "The added atoms lie on the surface, and break none of its back bonds.", "reaction_energies_eV (negative is downhill)": [{"reaction": "OH(surface) + HBr(g) → Br(surface) + H₂O(g)", "mean_from_the_starting_surface": {"r²SCAN+rVV10": -0.11, "RPBE": 0.04, "rev-vdW-DF2": -0.06, "HSE06": 0.01}, "methods_on_its_sign": "they disagree, though the two with dispersion agree", "mean_from_2_to_4_in_the_cell": {"r²SCAN+rVV10": -0.09, "RPBE": 0.1, "rev-vdW-DF2": -0.04, "HSE06": 0.04}}, {"reaction": "OH(surface) + 1/2 Br₂(g) → Br(surface) + 1/2 O₂(g) + 1/2 H₂(g)", "mean_from_the_starting_surface": {"r²SCAN+rVV10": 1.86, "RPBE": 1.93, "rev-vdW-DF2": 1.92, "HSE06": 2.09}, "methods_on_its_sign": "they agree"}], "the_modified_layer": {"about": "All in r²SCAN+rVV10, as means over each group. For the surface's own atoms, two numbers are the values before and after the modification. Bonds are judged by distance. A back bond joins two of the starting surface's atoms, other than H and terminal groups, and counts as broken once it's 25% longer or another atom has gone into it. ICOHP (more negative for a stronger covalent bond, and not a bond energy) and the bond order ICOBI come from our DFT code's own, still provisional projection, and compare only between bonds of the same elements. Bader's charges are left out where their basins are in doubt. Löwdin's depend on the projection, and show only trends.", "added_atoms": [{"atoms": "2 Br, bonded to 2 Ti", "height_over_those_Å": 1.62, "Bader_charge_e": -0.61, "Löwdin_charge_e": -0.33, "Br–Ti": {"length_Å": 2.637, "ICOHP_eV": -2.51, "ICOBI": 0.48}}, {"atoms": "2 Br, bonded to 1 Ti", "height_over_those_Å": 2.42, "Bader_charge_e": -0.52, "Löwdin_charge_e": -0.3, "Br–Ti": {"length_Å": 2.43, "range_Å": [2.4, 2.46], "ICOHP_eV": -3.91, "ICOBI": 0.94}}], "lowest_and_highest_added_atom_over_the_starting_top_Å": [-0.84, 0.23], "mean_distance_to_the_nearest_like_added_atom_Å": {"Br": 4.54}, "the_surface's_atoms": [{"atoms": "6 Ti, bonded to 1 Br of the added atoms", "rise_Å": -0.03, "Bader_charge_e": [2.32, 2.26], "change_of_Löwdin_charge_e": -0.08, "back_bonds_an_atom": {"before": 4.3, "kept": 4.0, "lost_in_the_exchange": 0.3}, "kept_back_bonds": {"to": "O", "length_Å": [1.92, 1.918], "ICOHP_eV": [-4.58, -4.65], "ICOBI": [0.686, 0.715]}}], "broken_back_bonds_in_the_cell": 0}, "levels_eV": {"about": "The edges are the highest filled and lowest empty levels on the mesh, from the vacuum over the top face. The whole slab's are often states of its untreated back. They are a thin slab's, which may be surface states, and aren't the bulk's ionisation energy or electron affinity.", "edges": {"r²SCAN+rVV10": {"before": {"whole_slab": [-7.97, -5.15]}, "after": {"whole_slab": [-7.43, -5.73]}}, "HSE06": {"before": {"whole_slab": [-8.77, -4.8]}, "after": {"whole_slab": [-7.94, -5.36]}}}, "rise_of_the_vacuum_level_over_the_held_atoms'_potential": {"r²SCAN+rVV10": 0.58, "RPBE": 0.59, "rev-vdW-DF2": 0.53, "HSE06": 0.55}}, "other_structures": {"others_that_r²SCAN+rVV10_relaxed_to_within_0.01_to_0.2_eV_a_cell": 4, "some_with_other_sites_or_bonds (which needn't be the next lowest)": [{"r²SCAN+rVV10_energy_above_this_one_eV_a_cell": 0.14, "added_atoms": "3 Br bonded to 1 Ti; 1 Br bonded to 2 Ti. Broken bonds of the surface's own: 1."}]}, "structure": {"about": "Relaxed in r²SCAN+rVV10, in Cartesian Å, and without its 90 deepest atoms.", "cell": [[11.325, 0.0, 0.0], [0.0, 11.325, 0.0], [0.0, 0.0, 31.0]], "added": ["Br 3.82 9.43 14.03", "Br 10.94 1.84 14.02", "Br 0.04 7.51 12.96", "Br 3.78 3.75 12.95"], "others": ["H 8.45 2.26 13.60", "H 7.55 4.03 13.10", "O 7.67 2.45 13.05", "O 7.57 5.03 12.99", "O 7.51 7.72 12.08", "O 7.57 11.10 12.04", "O 11.25 3.77 11.75", "O 3.79 7.48 11.75", "O 0.07 11.27 11.75", "O 3.72 11.32 11.70", "Ti 3.78 9.40 11.62", "Ti 11.27 1.85 11.58", "Ti 7.55 6.01 11.55", "Ti 7.53 1.46 11.51", "Ti 7.54 9.38 11.34", "Ti 0.03 9.59 11.34", "Ti 3.79 5.82 11.34", "Ti 11.31 5.43 11.34", "Ti 3.75 1.67 11.32", "O 5.68 1.87 11.07", "O 1.91 9.31 11.06", "O 1.86 1.94 11.05", "O 5.67 5.61 11.05", "O 9.42 1.77 11.05", "O 5.62 9.43 11.04", "O 9.44 5.78 11.04", "O 1.88 5.61 11.03", "O 9.47 9.35 11.03"]}, "run_times": ["r²SCAN+rVV10 relaxation of the starting surface in our DFT code, with other functionals' single points (126 atoms): 705 s on 16 vCPUs (AMD EPYC).", "r²SCAN+rVV10 relaxations of a gas in our DFT code, with other functionals' single points, 5 runs (2 to 3 atoms): 29 to 800 s each on 8 vCPUs (AMD EPYC).", "r²SCAN+rVV10 relaxations with the treatment undone, in our DFT code (126 atoms): 477 s on 16 vCPUs (Intel Xeon).", "HSE06 single points in our DFT code, from r²SCAN+rVV10's states (126 atoms): 58 s on one H100.", "basin hopping on the learned potentials PET-MAD-XS and PET-MAD-S (1.6), 2 runs (122 atoms): 1,432 to 2,076 s each on 16 vCPUs (AMD EPYC).", "r²SCAN+rVV10 relaxations of a coverage's candidates in our DFT code, with other functionals' single points (122 atoms): 2,476 s on 16 vCPUs (AMD EPYC).", "relaxations with a learned potential, and not DFT (122 atoms): 2 s on one shared H100.", "a look for atoms to remove, on the learned potential PET-MAD-S (1.6): 1 s on 16 vCPUs (AMD EPYC).", "HSE06 single points in our DFT code, from r²SCAN+rVV10's states (122 atoms): 48 s on one H200."]}